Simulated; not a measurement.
{"material": "amorphous SiO₂/largely crystalline HfO₂ with an oxide layer of 50% Be and 50% V, at 10.9×10¹⁴ cations/cm²", "family": "thinner and thicker dipole layers between amorphous silica and largely crystalline hafnia", "design": {"dopant": "V", "codopant": "Be", "share": 50, "cations": 12}, "added_cations_1e14_per_cm2": {"Be": 5.44, "V": 5.44}, "method": "Learned potentials made this structure. NEP89 quenched the two films, and PET-MAD relaxed them, and then, with every mass set to 25 u, melted the middle of the stack at 5000 K, held it at 3200 K for 4.5 ps, cooled it to 1400 K in 9 ps and then to 100 K, and relaxed it. r²SCAN at 500 eV (PAW, Γ point, dipole correction) then relaxed it for up to 12 steps, towards 0.12 eV/Å. Atoms tagged 0 stayed where the potentials put them, and those tagged 2 moved as one body. The undoped stacks' and crystalline oxides' values were calculated beforehand in the DFT code, with the same PAW files. A threshold shift is the vacuum step of a blank, which is the same stack with a layer of HfO₂, less this stack's. The blank's layer has as many cations as this one. What HSE06 adds to the blank is taken from a blank with eight. No cell was tested for whether bonds still join the silica to the hafnia.", "check_against_measurements": "At this dose the method failed its check. With La, Al and Y, mean shifts from the blank were 0.37 V off, where predicting no shift gives 0.29, though the three came out in the measured order. From the stack with no layer, which wasn't the check's zero, they were 0.20 V off. The measured values were interpolated or scaled from other doses, and the other elements and quantities are unchecked at this one. No measured shift was compared for Be. No measured shift was compared for V.", "limits": "There is no silicon channel, gate metal or fixed charge, and the layer was put at the interface by hand. The potentials have no explicit long-range electrostatics. PET-MAD's energies favour large dipoles more than r²SCAN's do, so it probably exaggerates differences between layers. The slab's free faces can set its gap. The melt's height is fixed by an assumed volume for each oxide, which the added thickness mostly repeats.", "note": "This is one small glass. Its step scatters from glass to glass by 0.6 to 1.2 V, depending on the layer, so only the mean of many is a prediction. A state's shares are as the DFT code divides it among the atoms, and another division would give other shares.", "zero_of_the_shifts": "The blank only adds HfO₂ to HfO₂, which should shift nothing, yet its vacuum step lies 0.41 ± 0.05 V from that of the stack with no layer, for an unknown cause. So the zero of these shifts is unsure by about that much, and those from the blank were mostly more negative than the measured ones. This layer's mean shift is negative from the blank and positive from the stack with no layer, so the calculation doesn't show which way it moves a threshold.", "threshold_shift_of_all_cells_V": {"mean": -0.042, "standard_error": 0.078, "cells": 124, "mean_from_the_stack_with_no_layer": 0.357}, "r2SCAN": {"vacuum_step_hafnia_less_silica_eV": -0.199, "slab_gap_eV": 1.862, "highest_filled_state_shares": {"Si": 0.0, "O": 0.95, "Hf": 0.04, "V": 0.0, "Be": 0.0}, "lowest_empty_state_shares": {"Si": 0.0, "O": 0.24, "Hf": 0.01, "V": 0.74, "Be": 0.0}, "threshold_shift_V": -1.554, "largest_force_left_eV_per_angstrom": 0.691, "dopants": {"Be": {"effective_coordination_number": 3.23, "oxygen_bond_angstrom": 1.59, "share_of_its_oxygens_on_Si": 0.47, "share_of_its_oxygens_on_Hf": 0.35}, "V": {"effective_coordination_number": 3.9, "oxygen_bond_angstrom": 1.736, "share_of_its_oxygens_on_Si": 0.25, "share_of_its_oxygens_on_Hf": 0.46}}, "Si_O_Si_bridges": 41, "oxygens_on_one_Si": 13, "O_O_bonds": 0}, "structure_from_the_learned_potentials": {"cell_angstrom": [10.5, 10.5, 30.0], "elements": "Si O O O O O O O O O Si O Si O O Si Si Si O O O O Si O O O O O Si O O Si O O O Si Si O O O O O O O O Si O Si O O Si Si Si O Si Si Si Si O O Si O O Si O O O Si O O Si O O O Hf Hf Hf O O Hf Hf O O O O Hf O O O Hf O O Hf O O O Hf O O Hf Hf Hf O Hf O O O O Hf O Hf O O O Hf Hf O O O O Hf O Hf O Hf O O O O Hf O O O O O O O Hf O O O O Hf Hf O V Be O O O O O O Be O V Be O O O Be V Be V O O O O V O O O O V O Be O", "tags": "101111111000101100001001001001001111110001001000101111111000110011000111211211111111222211121212121221211221222221112122212122121222112111211222111111111111111111111111111111111", "positions_angstrom": [[3.104, 7.884, 11.04], [1.604, 3.578, 8.637], [8.913, 1.564, 9.772], [2.453, 3.59, 11.084], [0.465, 5.403, 10.05], [8.076, 9.586, 9.793], [7.688, 0.438, 11.956], [5.788, 4.688, 10.398], [5.662, 9.946, 10.686], [5.848, 6.997, 9.0], [1.526, 3.075, 7.104], [8.261, 9.441, 5.373], [8.551, 1.721, 11.381], [1.726, 1.472, 7.039], [9.267, 8.967, 14.466], [0.306, 8.663, 14.048], [8.939, 3.014, 6.019], [4.393, 4.19, 7.046], [9.164, 0.213, 7.496], [5.529, 4.785, 5.988], [3.924, 1.404, 10.169], [5.599, 0.946, 6.201], [9.341, 0.075, 5.878], [0.666, 9.578, 12.781], [7.541, 5.536, 7.557], [2.897, 3.779, 6.44], [4.26, 2.419, 12.641], [0.413, 10.182, 5.616], [8.28, 0.438, 8.816], [0.278, 7.017, 13.854], [4.138, 5.215, 8.279], [7.196, 8.347, 6.005], [7.575, 5.636, 12.079], [7.068, 8.28, 12.093], [0.58, 10.224, 10.245], [0.669, 0.336, 11.764], [0.984, 8.931, 9.347], [5.126, 4.09, 14.504], [1.435, 9.415, 7.856], [3.192, 10.084, 5.968], [8.231, 4.339, 5.316], [10.032, 1.451, 12.047], [5.116, 2.912, 7.742], [6.744, 0.899, 8.531], [8.427, 6.399, 9.637], [7.1, 5.345, 5.998], [7.702, 2.66, 7.043], [7.386, 6.855, 8.501], [3.319, 9.314, 10.266], [7.171, 6.848, 5.317], [1.559, 4.295, 10.006], [4.948, 5.771, 9.604], [3.226, 2.098, 11.467], [7.755, 2.486, 16.497], [4.422, 10.38, 9.785], [7.16, 9.64, 11.161], [6.942, 6.862, 12.902], [1.708, 10.411, 6.6], [7.702, 8.119, 7.534], [9.097, 1.572, 5.227], [4.444, 2.68, 14.255], [0.3, 6.839, 16.862], [4.488, 10.1, 8.197], [6.295, 1.896, 7.34], [10.268, 7.909, 8.933], [2.062, 1.128, 11.967], [5.653, 8.899, 6.023], [4.717, 10.113, 6.588], [10.487, 3.394, 6.53], [7.803, 3.09, 11.585], [9.948, 6.753, 10.001], [9.793, 7.144, 11.553], [4.704, 6.026, 24.773], [9.724, 10.392, 16.479], [6.955, 7.053, 17.567], [6.143, 9.529, 23.246], [0.115, 2.574, 19.617], [3.867, 2.372, 17.469], [1.096, 5.926, 21.151], [7.797, 0.767, 20.708], [2.005, 7.702, 20.57], [5.412, 9.614, 17.209], [6.29, 2.542, 21.111], [6.24, 5.78, 21.016], [2.263, 6.028, 24.721], [0.893, 2.528, 23.241], [9.955, 9.528, 24.772], [5.028, 0.779, 22.955], [3.561, 2.563, 20.699], [5.33, 9.322, 19.318], [9.467, 1.118, 18.594], [10.277, 7.778, 22.958], [3.781, 5.951, 17.654], [5.03, 7.777, 22.959], [1.084, 1.826, 16.813], [10.279, 4.279, 22.957], [10.3, 5.865, 18.834], [2.263, 2.529, 24.714], [4.229, 4.565, 19.176], [8.809, 4.277, 24.35], [6.146, 2.528, 23.251], [7.61, 4.298, 20.664], [9.955, 6.028, 24.772], [8.597, 7.909, 20.682], [1.317, 9.548, 21.186], [5.029, 4.277, 22.958], [2.304, 0.776, 22.759], [8.104, 6.664, 14.103], [0.894, 6.029, 23.246], [2.263, 9.532, 24.719], [3.556, 4.276, 24.347], [7.514, 2.531, 24.728], [7.557, 4.274, 22.766], [9.031, 9.776, 20.921], [5.083, 2.533, 19.372], [2.588, 4.423, 20.694], [7.556, 0.783, 22.766], [1.156, 2.661, 21.249], [7.556, 7.778, 22.765], [4.704, 9.527, 24.77], [3.557, 0.776, 24.344], [8.88, 2.559, 20.741], [6.143, 6.027, 23.248], [5.065, 1.39, 15.029], [3.558, 7.776, 24.348], [7.513, 9.531, 24.719], [3.572, 9.023, 20.226], [2.306, 4.28, 22.76], [5.104, 7.094, 18.821], [8.808, 7.777, 24.349], [9.957, 2.527, 24.77], [10.277, 0.777, 22.954], [3.565, 6.237, 20.894], [1.19, 4.27, 19.158], [4.704, 2.525, 24.773], [1.312, 9.44, 17.796], [1.405, 1.042, 19.208], [2.695, 0.527, 20.628], [7.514, 6.029, 24.721], [9.368, 3.69, 18.363], [6.892, 1.211, 18.884], [2.306, 7.778, 22.764], [0.894, 9.528, 23.245], [8.809, 0.778, 24.349], [8.499, 6.03, 17.912], [9.568, 6.091, 12.931], [4.474, 7.975, 13.632], [2.906, 2.671, 14.876], [6.281, 9.803, 21.047], [8.975, 5.729, 20.485], [7.224, 10.463, 15.307], [5.501, 6.002, 16.408], [3.031, 7.262, 16.248], [5.388, 5.508, 14.917], [5.526, 6.696, 13.692], [5.605, 10.286, 15.59], [8.535, 7.752, 15.055], [1.308, 8.891, 15.281], [6.806, 3.726, 18.811], [7.889, 8.24, 16.302], [4.932, 6.077, 20.178], [8.025, 2.53, 18.039], [8.5, 9.689, 15.744], [1.554, 7.926, 16.785], [4.388, 0.628, 19.39], [10.354, 7.7, 19.697], [10.148, 4.639, 12.769], [2.526, 4.512, 16.784], [2.571, 2.845, 16.57], [3.387, 8.002, 12.588], [7.312, 8.268, 19.187], [3.78, 6.501, 10.478], [1.594, 7.782, 10.4], [0.339, 0.405, 17.578], [4.945, 9.148, 14.523], [7.023, 4.364, 11.287], [2.164, 6.912, 18.593]]}, "structure_after_r2SCAN": {"cell_angstrom": [10.5, 10.5, 30.0], "elements": "Si O O O O O O O O O Si O Si O O Si Si Si O O O O Si O O O O O Si O O Si O O O Si Si O O O O O O O O Si O Si O O Si Si Si O Si Si Si Si O O Si O O Si O O O Si O O Si O O O Hf Hf Hf O O Hf Hf O O O O Hf O O O Hf O O Hf O O O Hf O O Hf Hf Hf O Hf O O O O Hf O Hf O O O Hf Hf O O O O Hf O Hf O Hf O O O O Hf O O O O O O O Hf O O O O Hf Hf O V Be O O O O O O Be O V Be O O O Be V Be V O O O O V O O O O V O Be O", "tags": "101111111000101100001001001001001111110001001000101111111000110011000111211211111111222211121212121221211221222221112122212122121222112111211222111111111111111111111111111111111", "positions_angstrom": [[3.09, 8.026, 11.034], [1.604, 3.578, 8.637], [8.874, 1.709, 9.615], [2.444, 3.715, 11.031], [0.432, 5.491, 9.996], [8.123, 9.679, 9.86], [7.85, 0.768, 11.888], [5.736, 4.843, 10.522], [5.743, 10.207, 10.737], [5.848, 6.997, 9.0], [1.526, 3.075, 7.104], [8.261, 9.441, 5.373], [8.624, 2.068, 11.209], [1.726, 1.472, 7.039], [8.916, 9.54, 14.332], [-0.039, 9.339, 13.968], [8.939, 3.014, 6.019], [4.393, 4.19, 7.046], [9.164, 0.213, 7.496], [5.529, 4.785, 5.988], [3.994, 1.546, 10.142], [5.599, 0.946, 6.201], [9.341, 0.075, 5.878], [0.332, 9.971, 12.551], [7.541, 5.536, 7.557], [2.897, 3.779, 6.44], [4.227, 2.755, 12.612], [0.413, 10.182, 5.616], [8.28, 0.438, 8.816], [0.203, 7.696, 13.946], [4.138, 5.215, 8.279], [7.196, 8.347, 6.005], [7.469, 5.934, 12.33], [7.138, 8.605, 12.197], [0.632, 10.495, 10.072], [0.676, 0.683, 11.563], [0.922, 9.063, 9.354], [4.812, 4.689, 14.432], [1.435, 9.415, 7.856], [3.192, 10.084, 5.968], [8.231, 4.339, 5.316], [10.192, 1.966, 11.731], [5.116, 2.912, 7.742], [6.744, 0.899, 8.531], [8.395, 6.434, 9.677], [7.1, 5.345, 5.998], [7.702, 2.66, 7.043], [7.386, 6.855, 8.501], [3.424, 9.438, 10.31], [7.171, 6.848, 5.317], [1.492, 4.354, 9.975], [4.895, 5.841, 9.626], [3.277, 2.278, 11.417], [6.9, 3.677, 16.236], [4.492, 10.504, 9.788], [7.237, 9.914, 11.237], [6.971, 7.247, 13.106], [1.708, 10.411, 6.6], [7.702, 8.119, 7.534], [9.097, 1.572, 5.227], [4.079, 3.312, 14.168], [-0.633, 8.104, 16.567], [4.488, 10.1, 8.197], [6.295, 1.896, 7.34], [10.186, 8.033, 9.037], [2.151, 1.251, 11.912], [5.653, 8.899, 6.023], [4.717, 10.113, 6.588], [10.487, 3.394, 6.53], [7.941, 3.466, 11.415], [9.899, 6.829, 10.078], [9.821, 7.165, 11.623], [3.86, 7.149, 24.515], [9.148, 11.319, 16.132], [6.132, 8.206, 17.309], [5.298, 10.652, 22.988], [-0.694, 3.694, 19.308], [3.112, 3.454, 17.178], [0.247, 7.017, 20.874], [6.942, 1.892, 20.471], [1.15, 8.809, 20.331], [5.042, 10.29, 16.99], [5.452, 3.649, 20.852], [5.39, 6.876, 20.767], [1.418, 7.151, 24.464], [0.048, 3.651, 22.983], [9.11, 10.651, 24.515], [4.184, 1.902, 22.697], [2.727, 3.598, 20.419], [4.506, 10.348, 19.118], [8.74, 2.307, 18.101], [9.433, 8.901, 22.7], [3.01, 6.915, 17.397], [4.185, 8.9, 22.702], [0.418, 2.89, 16.415], [9.434, 5.402, 22.699], [9.497, 6.988, 18.629], [1.418, 3.651, 24.456], [3.377, 5.587, 18.947], [7.964, 5.4, 24.092], [5.301, 3.651, 22.993], [6.783, 5.418, 20.403], [9.11, 7.15, 24.515], [7.788, 9.024, 20.481], [0.478, 10.672, 20.919], [4.184, 5.4, 22.701], [1.46, 1.899, 22.501], [8.108, 7.161, 14.333], [0.049, 7.152, 22.989], [1.418, 10.655, 24.462], [2.712, 5.398, 24.089], [6.669, 3.654, 24.471], [6.712, 5.396, 22.508], [8.189, 10.916, 20.635], [4.256, 3.592, 19.123], [1.751, 5.494, 20.446], [6.712, 1.906, 22.508], [0.295, 3.787, 20.969], [6.711, 8.901, 22.507], [3.859, 10.65, 24.512], [2.712, 1.899, 24.087], [8.037, 3.649, 20.395], [5.298, 7.15, 22.991], [4.419, 2.015, 15.113], [2.713, 8.899, 24.09], [6.669, 10.654, 24.462], [2.733, 10.097, 20.0], [1.462, 5.402, 22.502], [4.241, 8.138, 18.594], [7.963, 8.9, 24.091], [9.112, 3.649, 24.512], [9.433, 1.9, 22.697], [2.706, 7.325, 20.61], [0.391, 5.364, 18.871], [3.859, 3.648, 24.515], [0.668, 10.527, 17.636], [0.608, 2.16, 18.905], [1.873, 1.606, 20.345], [6.669, 7.152, 24.464], [8.52, 4.86, 18.111], [6.132, 2.318, 18.605], [1.461, 8.9, 22.506], [0.049, 10.651, 22.987], [7.964, 1.9, 24.091], [7.663, 7.186, 17.74], [9.581, 6.529, 13.257], [4.408, 8.447, 13.577], [2.468, 3.553, 14.501], [5.428, 10.916, 20.799], [8.151, 6.847, 20.271], [6.797, 11.38, 14.936], [4.76, 6.813, 16.285], [2.396, 8.419, 16.24], [5.027, 6.103, 14.901], [5.494, 7.243, 13.794], [5.234, 10.968, 15.372], [8.5, 8.332, 15.418], [0.84, 9.953, 15.161], [5.959, 4.839, 18.564], [7.281, 9.152, 16.024], [4.095, 7.197, 19.944], [7.193, 3.676, 17.778], [8.004, 10.452, 15.34], [0.86, 9.029, 16.736], [3.591, 1.66, 19.048], [9.537, 8.823, 19.472], [10.188, 5.098, 13.548], [1.787, 5.537, 16.345], [1.915, 3.865, 16.131], [3.323, 8.132, 12.585], [6.468, 9.285, 19.025], [3.707, 6.641, 10.408], [1.574, 7.994, 10.424], [-0.374, 1.528, 17.238], [4.693, 9.773, 14.287], [7.027, 4.708, 11.394], [1.221, 7.911, 18.321]]}, "run_times": ["melt and quench of 2 cells with the learned potential PET-MAD, 64 runs (177 atoms): 2,160 to 5,797 s each on 4 vCPUs (AMD EPYC, Intel Xeon).", "r²SCAN relaxation, 128 runs (177 atoms): 133 to 955 s each on 16 vCPUs (AMD EPYC, Intel Xeon).", "HSE06 single point, 4 runs (177 atoms): 702 to 1,275 s each on 16 vCPUs (AMD EPYC, Intel Xeon)."]}